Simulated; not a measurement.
{"formula": "GaAl7N8", "space_group": "Cm", "property": "point defect", "of": {"defect": "Si on Ga's site"}, "method": {"name": "HSE06 supercell at one k-point, with the atoms relaxed from where r²SCAN left them after a search in PBEsol, and corrected for its size, with r²SCAN's changes of energy in a larger supercell of 128 atoms", "program": "VASP 6.6.1, with our DFT code for the band gap and the permittivities, and pydefect 0.10.1 for the correction", "known_error": "Twenty donors' levels were 0.13 eV from measured ones on average, but the eight deeper than 0.1 eV were 0.3 off and the worst 1.2; those tests had no larger supercell and no relaxation in the hybrid."}, "notes": ["Charges from +1 to −1 were calculated, in a supercell of 64 atoms whose images lie 9.6 Å apart. There, at one mean-value k-point, away from Γ, VASP relaxed eleven defect structures with PBEsol, and then, with r²SCAN, the best at each charge that the defect held. A relaxation stops, often at its first step in the second functional, once it is predicted to gain under 4 meV more in the first or 8 meV in the second, and that gain is counted. One that runs out of steps may have up to 50 meV left. The size correction (after Kumagai and Oba) uses a static permittivity of 7.9 to 9.2 by axis.", "A DX centre isn't ruled out, since the search has missed that deep state of charge −1 in other such donors. Only the nearest neighbours are listed, so longer bonds may be left out.", "The remaining notes are on the crystal's structure and ground state.", "The gap in r²SCAN is typically 20 to 30% too narrow, by our tests."], "caution": "Some of these results are doubtful; see the notes after them.", "structure": {"cell": {"a": 10.018, "b": 6.231, "c": 7.364, "beta": 132.88}, "sites": [["Ga", "2a", 0, 0, 0], ["Al", "2a", 0.0854, 0, 0.6667], ["Al", "2a", 0.5012, 0, 0.0005], ["Al", "2a", 0.5827, 0, 0.666], ["Al", "4b", 0.2511, 0.2502, 0.5007], ["Al", "4b", 0.3348, 0.2494, 0.1681], ["N", "2a", 0.3109, 0, 0.0007], ["N", "2a", 0.3929, 0, 0.6667], ["N", "2a", 0.8053, 0, 1], ["N", "2a", 0.8928, 0, 0.6602], ["N", "4b", 0.0613, 0.2506, 0.5007], ["N", "4b", 0.1471, 0.2547, 0.1709]], "relaxed_in": "r²SCAN", "starting_structure": "an ordered model of a disordered alloy, made by putting other elements into a structure from the Materials Project or the Crystallography Open Database and relaxing it with the learned potential PET-OMat"}, "values": {"host_band_gap_eV": 5.23, "stable_charges": [1, 0], "transition_levels": [{"charges": "+1/0", "above_valence_band_eV": 5.17, "below_conduction_band_eV": 0.06, "kind": "shallow donor"}]}, "ground_state": {"method": "r²SCAN", "program": "our DFT code", "energy_above_hull_meV_per_atom": 3, "magnetic_order": "none"}, "notes_on_the_results": {"notes": ["VASP then relaxed the perfect cell and four of the defect's structures in HSE06, on the same lattice. The perfect cell's atoms moved by up to 0.01 Å, which gained 0.01 eV, and the defect's structures were given the same moves beforehand. The valence-band top is the perfect cell's highest level, moved by r²SCAN's step from its k-point to the true top, and the gap of 5.2 eV is HSE06's by our DFT code.", "With r²SCAN, VASP also relaxed the states that are stable or nearly so in a larger supercell, of 128 atoms whose images lie 11.8 Å apart, and corrected them likewise. That changed their energies by +0.01 eV at +1. HSE06 wasn't run in that cell, and its energies at those charges are given the same changes.", "As the Fermi level rises through the gap, the defect's charge goes from +1 to 0. (+1/0) is shallow: no deeper state of its electron was found, and a hydrogen-like model with a calculated band mass of 0.3 free-electron masses binds it by roughly 0.059 eV. No negative state was found to be stable in the gap (though the crossing (+1/−1) lies only 0.20 eV inside the conduction band).", "Counting from the valence-band top, the study from r²SCAN's energies, in the same gap, has (+1/0) shallow, about 0.059 eV from the conduction-band bottom by a hydrogen-like model.", "At a charge of +1, it has 4 N at 1.78 Å, where Ga had 4 N at 1.93 Å.", "At a charge of −1 it can rearrange, but the best such structure that was found misses being stable by 0.46 eV where it comes nearest: it has 3 N at 1.81 Å, where Ga had 4 N at 1.93 Å, and lies 0.5 Å off the site.", "The defect's own relaxation in HSE06 gained 0.01 eV at +1, 0.01 eV at 0 and 0.01 eV at −1.", "A shallow level's depth isn't the hybrid's own, since the model takes its mass and permittivity from the study in r²SCAN. HSE06 often makes so wide a gap too narrow, by a few tenths of an eV or, in the widest, by over 2 eV, so levels may lie further from one edge or both than is given, and one just inside the true gap may be missed."]}, "run_times": {"this_property": ["Our DFT code, r²SCAN single point (16 atoms, 63 k-points): 11 s on 4 vCPUs (Intel Xeon Platinum 8259CL).", "Our DFT code, HSE06 single point (16 atoms, 32 k-points): 27 s on 16 vCPUs (Intel Xeon).", "Our DFT code, r²SCAN single point with band energies (16 atoms, 108 k-points, bands at 4 k-points): 22 s on 4 vCPUs (Intel Xeon Platinum 8259CL).", "Our DFT code, r²SCAN DFPT Γ-point phonons, permittivity and Born charges with their ground state (16 atoms, 63 k-points, 63-point k-mesh for the density and further k-points of its own for the field's response): 81 s on 4 vCPUs (Intel Xeon 6975P-C).", "pydefect, finite-size charge corrections, 14 runs: 1 to 3 s each on 4 vCPUs (AMD EPYC), summing to 28 s.", "Its runs, timed or not, include those on the perfect crystal, and the semilocal search for the defect's structures."]}}